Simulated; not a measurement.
{"formula": "Th9PaO20", "space_group": "P-1", "property": "refractive index and optical absorption", "method": {"name": "r²SCAN by independent particles, moved to HSE06's gap, without excitons, local fields, phonons or spin–orbit coupling", "program": "dft", "known_error": "We have no test on magnets, and in our tests on 54 other crystals with direct gaps over 1.2 eV, it missed the refractive index measured below the gap by 3% on average."}, "notes": ["Spin–orbit coupling, which is left out, splits a partly filled f shell, and may change the gap and this spectrum markedly.", "The onsets share the error of HSE06's gap. In our tests on four magnetic dioxides of actinides, HSE06 missed the measured gap by 0.3 eV on average.", "Coordinates of k are in the reciprocal axes of the conventional cell.", "The remaining notes are on the crystal's structure and ground state.", "Few compounds of Pa have been made, so a missing competing phase is likelier than usual.", "A partly filled 5f shell has several states in r²SCAN, and a calculation can end in one that is up to 0.1 eV per atom above the lowest, with another gap and another ranking of the magnetic orders.", "r²SCAN puts the filled 5f levels of protactinium too high and the empty ones too low, so the real gap may be much wider than r²SCAN's, as it was by 1.5 to 2 eV in our tests of three dioxides.", "With spin–orbit coupling a gap in r²SCAN is usually too narrow, so it needn't be nearer the real one than the gap without.", "r²SCAN can choose the wrong magnetic order, or give one to a crystal that really has none."], "caution": "Some of these results are doubtful; see the notes after them.", "values": {"refractive_index_at_long_wavelengths": 2.06, "electronic_permittivity": 4.22, "refractive_index_at_589_nm": 2.12, "refractive_index_at_589_nm_by_polarisation": {"at 36° from a": 2.1, "at 50° from c": 2.1, "at 48° from c": 2.15}, "birefringence_at_long_wavelengths": 0.028, "birefringence_at_589_nm": 0.056, "abbe_number": null, "onset_of_direct_absorption_at_1_per_μm_eV": 2.37, "onset_above_band_gap_eV": 0.08, "onset_of_direct_absorption_at_10_per_μm_eV": 7.05, "direct_absorption_at_589_nm_per_μm": 0, "efficiency_of_an_ideal_solar_cell_0.5_μm_thick_by_direct_absorption_percent": 11.3}, "structure": {"cell": {"a": 6.853, "b": 7.909, "c": 8.842, "alpha": 103.08, "beta": 97.5, "gamma": 106.7}, "sites": [["Th", "1a", 0, 0, 0], ["Th", "2i", 0.1992, 0.3994, 0.3994], ["Th", "2i", 0.1997, 0.8992, 0.3992], ["Th", "2i", 0.4006, 0.3012, 0.801], ["Th", "2i", 0.3994, 0.7997, 0.8004], ["Pa", "1c", 0, 0.5, 0], ["O", "2i", 0.0509, 0.2298, 0.854], ["O", "2i", 0.0517, 0.7244, 0.8499], ["O", "2i", 0.1509, 0.6751, 0.5485], ["O", "2i", 0.1494, 0.1748, 0.5508], ["O", "2i", 0.2467, 0.6211, 0.2452], ["O", "2i", 0.2484, 0.1239, 0.25], ["O", "2i", 0.3491, 0.5756, 0.9495], ["O", "2i", 0.3494, 0.0753, 0.9498], ["O", "2i", 0.451, 0.0262, 0.6499], ["O", "2i", 0.451, 0.5249, 0.6498]], "relaxed_in": "r²SCAN", "starting_structure": "a guess, made by putting other elements into another crystal's structure, and relaxing or resizing it with learned potentials"}, "ground_state": {"method": "r²SCAN", "program": "dft", "energy_above_hull_meV_per_atom": 5, "magnetic_order": "ferromagnetic", "kind_of_order_is_decided_in_this_method": false}, "notes_on_the_results": {"notes": ["Every transition is moved up by 1.63 eV, which makes the least direct gap 2.32 eV, as in HSE06. The band gap in HSE06 is 2.29 eV, and without phonons nothing is absorbed between the two. The calculated cell is nearly 10 copies of a smaller one, whose bands it folds together, so the least direct gap here may be an indirect gap of that smaller cell.", "The transition across r²SCAN's least direct gap, at the zone-boundary point k = (0, 0.5, 0) in this cell's folded zone, is forbidden or nearly so: its Kane energy 2|p|²/m is under 0.01 eV. No transition at that point up to 3.0 eV higher has a mean Kane energy of 1 eV.", "Some polarisation reaches 1 per μm at 2.34 eV, and at 2.72 eV all of them do, a spread of 0.39 eV. The first polarisation lies at 29° from b and the last at 33° from a, 54° apart. In between, the strongest absorption falls back to 0.05 per μm, at 2.45 eV.", "Up to 9 eV, the mean ε₂, smoothed by 0.1 eV, has a peak of 0.84 at 2.9 eV.", "The mean index rises by 0.1038 from 656 to 486 nm, for an Abbe number of 10.8, which doesn't count, since the crystal absorbs at or near those wavelengths.", "Sunlight (AM1.5G) offers 9.1 mA/cm² above the band gap of 2.29 eV, of which a film 500 nm thick on a mirror, with no reflection at its front, absorbs 6.2. With only the radiative loss of a perfect absorber with that gap, a film's efficiency would be 11.3%. That is as uncertain as the absorption near the edge.", "The shift exceeds the gap that it corrects, so the strength of the absorption near the edge is uncertain. Where that absorption is strong, the index is uncertain too, even at long wavelengths. In a magnet one shift for all transitions is crude, and those within an ion's own shell, which colour many such crystals, are missing. With Pa, spin–orbit coupling could lower the edge by anything from almost nothing to about 1.2 eV, and no value from this spectrum is corrected for that. If p, d or f levels of Pa form a band edge, spin–orbit coupling mixes them, which can brighten a weak or forbidden transition, though not one that parity forbids, and can shrink the spread between polarisations. r²SCAN misplaces the f levels of Pa, so the transitions from or to them are unreliable.", "The remaining notes are on the crystal's structure and ground state.", "The ground state's moments on protactinium are the spins alone, without the orbital moments that spin–orbit coupling brings. The real moments on protactinium, and their order, may be quite different, or they may vanish.", "The magnetic order is undecided, since the lowest states are too close to rank with confidence."]}, "run_times": {"this_property": ["HSE06 single point with band energies, 2 runs (30 atoms, 18 k-points, bands at 6 k-points, spin-polarised): 17 to 24 min each on 16 vCPUs (Intel Xeon).", "PBEsol+U single point, 2 runs (30 atoms, 8 k-points, spin-polarised): 46 s to 13 min each on 4 vCPUs (Intel Xeon).", "PBEsol+U search for the lowest filling of the orbitals (30 atoms, 8 k-points, spin-polarised, light settings): 18 min on 4 vCPUs (Intel Xeon).", "r²SCAN single point with independent-particle optics, 2 runs (30 atoms, 120 k-points, spin-polarised): 39 min (1 k-point for the optics, 159 empty bands) and 2.1 h (213 empty bands, k·p interpolation between the k-points) on 16 vCPUs (Intel Xeon).", "Together these used 57 vCPU-hours."]}}